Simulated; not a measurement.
{"step": "Al(N(CH3)2)3* → Al(N(CH3)2)2* + N(CH3)2*", "face": "Al₃Sc(111)", "about": "Part of a network of reactions for the thermal atomic layer deposition of Al3Sc on itself. The slab was cut from the crystal at rev-vdW-DF2's lattice (a = 4.094 Å), and is 7.3 Å thick, with its lowest 50% of atoms held and Al and Sc outermost. In rev-vdW-DF2 it had the lowest surface energy of 9 endings of 5 low-index faces that aren't polar, each in its smallest cell, at chemical potentials midway between those of the film's equilibria with its two neighbouring solids. In rev-vdW-DF2's tests of this slab with Cl, CO and an adatom, a finer k-mesh than the energies' moved an energy of adsorption by up to 0.03 eV (2.3%), a wider cell (where the site was the same) by 0.04 eV (2.8%), and more held layers by 0.11 eV (7.6%), where the percentages are of those energies' mean size.", "method": "Plane-wave PAW DFT in our DFT code. rev-vdW-DF2 made the structures and vibrations, from starts that learned potentials proposed, and r²SCAN+rVV10, optB88-vdW and RPBE are single points on those structures. optB88-vdW is close kin to rev-vdW-DF2, so their agreement shows little, and RPBE has no dispersion, so it binds large fragments too weakly. A star marks what is adsorbed. Each fragment is alone in its cell on a clean face, where a film that grows is crowded and rough. Energies are electronic, with no zero-point energy unless they say so. The slab is Al84Sc28, with its lowest 56 atoms held, in a cell of 2.03 nm² by 25 Å, with a dipole correction. Its k-mesh is 2×2 shifted for structures and 2×2 shifted for energies, which are extrapolated from a Gaussian smearing of 0.2 eV. Each energy had a search for lower electronic states. rev-vdW-DF2's also tested for a magnet, and the other methods have spin only where it found one. Wavenumbers are with the slab held still, so by the reduced mass the stretch of a bond to one of its atoms is too low, by up to about half where that atom is much the lighter. Reactants and products are each at their lowest found, and apart, from runs that aren't among those timed here. For a metal complex that any cycle doses, a whole silane, H2, O2, O3 and N2O, that is only among the forms in which it lands from the gas. Free molecules and solids were relaxed in rev-vdW-DF2 too, in cells and meshes of their own, and each method has one cutoff for them and the slab. Atoms count as bonded within 1.22 times the sum of their covalent radii plus 0.1 Å, and hollows of different stacking aren't told apart.", "search": "The learned potential PET-MAD began 18 scans and 40 guesses with the bonds half made, and refined the lowest, which it also tried at 24 other places. Another learned potential climbed from 32 copies of the lowest tops. DFT tried 3 of the lowest paths, and a lower one may exist. Moves between sites and conformers are taken to be faster than the step. One calculator jumped between all these structures, which is the likely cause of any warning on its trajectory's energy.", "known_errors": ["Against 15 barriers of small molecules on Ru, Rh, Ir and NiAl, derived from measurements (three are those of functionals that match molecular beams, one of them RPBE), the mean absolute error was 0.41 eV (46% of the mean size) in rev-vdW-DF2, 0.50 (55%) in r²SCAN+rVV10, 0.35 (39%) in optB88-vdW and 0.16 (18%) in RPBE. On average rev-vdW-DF2 put the 7 from the gas 0.56 eV (77%) too low, the 5 splittings on the surface 0.29 eV (31%) too low and the 3 recombinations 0.28 eV (22%) too high. In rev-vdW-DF2, 29 differences between them of over 0.2 eV (0.87 on average) were 58% off, and 86% had the right sign. So rev-vdW-DF2 missed our pass mark (0.2 eV and 25%, with differences under 50% off and 85% right in sign). RPBE met it. Trends between faces are barely tested. No measured case had a halogen, a precursor or a large ligand, or was on Mo or a silicide.", "In all 26 whole reactions that were checked against tabulated enthalpies (of metal halides, carbonyls and RuO₄), all four methods put the way from the gaseous precursor to the film too far uphill, by a mean 1.6 to 1.9 eV a molecule (47% to 57% of the mean size). Their spread doesn't show this error, and how it's shared among the steps is unknown.", "A random 162 steps were searched again on PET-MAD alone, about three times as hard and from another seed. In rev-vdW-DF2 its top was over 0.1 eV lower (about 14% of a typical barrier) in 24, and that much higher in 11. Only 10 of the lower ones were converged saddles that lead to the products, and those were at most 0.5 eV lower.", "As a test of the program alone, VASP made r²SCAN+rVV10 single points on the same structures for 1099 steps of smaller fragments without spin. Its barriers differed from our DFT code's by a mean 0.004 eV (0.6% of their mean size), and by at most 0.03."], "outcome": "The top is a saddle that was converged on DFT's forces, with a negative curvature along its mode. DFT relaxations from its two sides gave the structures before and after it. Those could stop at 0.05 eV/Å, so either may be a shelf and no true minimum.", "top_above_the_reactants_eV": {"rev-vdW-DF2": 0.49, "r²SCAN+rVV10": 0.51, "optB88-vdW": 0.54, "RPBE": 0.57, "range": "0.08 eV, 15% of their mean size (0.05 eV without RPBE)"}, "top_above_the_free_molecule_eV": {"rev-vdW-DF2": -1.54, "r²SCAN+rVV10": -1.62, "optB88-vdW": -1.59, "RPBE": 0.25, "range": "1.87 eV, 150% of their mean size (0.08 eV without RPBE)", "signs": "differ, but only by RPBE's"}, "reaction_energy_eV": {"rev-vdW-DF2": 0.03, "r²SCAN+rVV10": 0.04, "optB88-vdW": 0.08, "RPBE": -0.18, "range": "0.26 eV, of values near zero (0.05 eV without RPBE)", "signs": "differ, but only by RPBE's"}, "rates": {"about": "By transition-state theory, at kT/h over the highest in free energy of the top and the two sides, with no tunnelling, diffusion or count of equivalent paths. Where two fragments meet, a constant is per site, and is to be multiplied by both coverages. The adsorbate's atoms vibrate harmonically on a rigid slab, with imaginary modes and those under 50 cm⁻¹ raised to that, which understates the entropy of what is loosely bound.", "°C": [200, 300, 400], "forward": {"rev-vdW-DF2_zero_point_change_to_the_top_eV": -0.04, "rev-vdW-DF2_prefactor_over_the_top_at_300_°C_per_s": "4.2e+12", "log10_rate_constant_per_s": {"rev-vdW-DF2": [7.8, 8.6, 9.3], "r²SCAN+rVV10": [7.6, 8.5, 9.1], "optB88-vdW": [7.2, 8.2, 8.9], "RPBE": [7.0, 8.0, 8.7], "range": [0.8, 0.6, 0.6], "range_without_RPBE": [0.6, 0.4, 0.4]}}, "backward": {"rev-vdW-DF2_zero_point_change_to_the_top_eV": -0.01, "rev-vdW-DF2_prefactor_over_the_top_at_300_°C_per_s": "8.1e+11", "log10_rate_constant_per_s": {"rev-vdW-DF2": [7.1, 7.9, 8.5], "r²SCAN+rVV10": [7.0, 7.8, 8.4], "optB88-vdW": [7.1, 7.9, 8.5], "RPBE": [4.0, 5.4, 6.4], "range": [3.1, 2.5, 2.1], "range_without_RPBE": [0.1, 0.1, 0.1]}}, "from_the_gas": {"about": "Of an ideal gas that is trapped at every collision, and then either leaves or takes this step, on 15 sites a nm².", "collisions_per_site_and_s_at_10_Pa": [6400.0, 5800.0, 5400.0], "log10_chance_per_collision": {"rev-vdW-DF2": [0.0, 0.0, 0.0], "r²SCAN+rVV10": [0.0, 0.0, 0.0], "optB88-vdW": [0.0, 0.0, 0.0], "RPBE": [-8.8, -8.3, -7.9], "range": [8.8, 8.3, 7.9], "range_without_RPBE": [0.0, 0.0, 0.0]}}}, "in_rev-vdW-DF2": {"apart": {"Al(N(CH3)2)3*": "Al to 2 Al and 1 Sc; N to 1 Sc; N to 1 Al", "Al(N(CH3)2)2*": "Al to 2 Al and 1 Sc; N to 1 Sc", "N(CH3)2*": "N to 1 Al and 1 Sc"}, "along_the_path": {"before": {"eV_against_the_top_on_the_structures_mesh": -0.51, "parting_Al1–N24_Å": 1.96, "bonded": "Al to 2 Al and 1 Sc; N to 1 Sc; N to 1 Al"}, "top": {"eV_against_the_top_on_the_structures_mesh": 0.0, "parting_Al1–N24_Å": 2.68, "bonded": "Al to 2 Al and 1 Sc; N to 1 Sc; C to 1 Sc; N to 1 Al and 1 Sc"}, "after": {"eV_against_the_top_on_the_structures_mesh": -0.38, "parting_Al1–N24_Å": 4.5, "bonded": "Al to 2 Al and 1 Sc; N to 1 Sc; N to 1 Al and 1 Sc"}}, "at_the_top": {"bonds_to_the_slab_Å": {"Al1–Al(s)": [2.63, 2.81], "Al1–Sc(s)": [2.92], "N6–Sc(s)": [2.4], "C20–Sc(s)": [2.79], "N24–Al(s)": [2.03], "N24–Sc(s)": [2.52]}, "own_bonds_Å": {"Al1–N6": 1.9, "C2–N6": 1.48, "N6–C7": 1.47, "Al1–N15": 1.8, "C11–N15": 1.45, "N15–C16": 1.45, "C20–N24": 1.47, "N24–C25": 1.48}, "bader_charge_e": -1.16, "bader_charges_e": {"Al1": 1.33, "C2": 0.29, "N6": -1.39, "C7": 0.31, "C11": 0.36, "N15": -1.4, "C16": 0.35, "C20": 0.28, "N24": -1.4, "C25": 0.28}, "work_function_eV": {"clean": 4.43, "with_it": 3.89}, "d_band_centre_of_the_bonded_atoms_when_clean_eV": 1.96, "largest_move_of_a_slab_atom_Å": 0.3, "wavenumbers_cm-1": "114i 57 59 64 81 100 114 127 154 158 169 178 184 195 215 225 233 242 258 267 275 285 300 326 357 374 417 500 532 631 877 899 972 1011 1021 1049 1069 1073 1077 1085 1091 1106 1121 1123 1155 1180 1205 1252 1367 1382 1385 1387 1405 1408 1409 1410 1414 1419 1424 1434 1437 1438 1448 1451 1457 1467 2652 2841 2846 2861 2870 2871 2874 2884 2906 2915 2918 2920 2938 2972 2976 2991 2996 3001", "structure_Å": "Al1 0.00 0.00 2.20; C2 -1.61 2.09 3.12; H3 -2.37 1.38 2.76; H4 -1.52 1.99 4.22; H5 -1.97 3.11 2.90; N6 -0.31 1.86 2.45; C7 0.68 2.77 3.05; H8 0.39 3.82 2.88; H9 1.67 2.62 2.61; H10 0.75 2.61 4.15; C11 -0.03 -0.47 5.02; H12 0.75 -1.03 5.58; H13 -0.96 -0.54 5.62; H14 0.27 0.58 5.00; N15 -0.22 -1.00 3.68; C16 -0.60 -2.40 3.71; H17 -1.55 -2.55 4.26; H18 0.17 -3.03 4.19; H19 -0.75 -2.78 2.68; C20 2.57 -1.97 2.46; H21 1.74 -2.61 2.13; H22 3.53 -2.54 2.30; H23 2.48 -1.87 3.56; N24 2.57 -0.66 1.81; C25 3.31 0.26 2.70; H26 4.35 -0.09 2.87; H27 3.38 1.26 2.26; H28 2.81 0.33 3.68; Sc(s) -0.38 1.93 0.05; Al(s) -0.99 -0.95 -0.05; Al(s) 1.82 0.05 0.06; Sc(s) 3.92 -1.81 0.03"}}, "notes": ["Whatever has over nine atoms other than H is in a wider cell than the rest. Each energy is taken against its own cell's clean slab."], "run_times": ["a search for a fragment's poses with the learned potential PET-MAD (140 atoms): 1,860 s on 16 vCPUs (Intel Xeon).", "a search for a step's saddles with the learned potential PET-MAD (140 atoms): 808 s on 16 vCPUs (AMD EPYC).", "rev-vdW-DF2 search for a saddle and its ends in our DFT code, with the learned potential PET-MAD choosing the steps, 2 runs (140 atoms): 833 to 1,954 s each on 16 vCPUs (AMD EPYC, Intel Xeon).", "rev-vdW-DF2 relaxation of a slab in our DFT code (112 atoms): 53 s on 16 vCPUs (AMD EPYC).", "rev-vdW-DF2 single point on a slab in our DFT code, with a search for lower electronic states, 3 runs (112 to 140 atoms): 30 to 324 s each on 16 vCPUs (AMD EPYC).", "r²SCAN+rVV10 single point on a slab in our DFT code, with a search for lower electronic states, 2 runs (112 to 140 atoms): 126 to 151 s each on 16 vCPUs (AMD EPYC).", "optB88-vdW single point on a slab in our DFT code, with a search for lower electronic states, 2 runs (112 to 140 atoms): 39 to 43 s each on 16 vCPUs (AMD EPYC).", "RPBE single point on a slab in our DFT code, with a search for lower electronic states, 2 runs (112 to 140 atoms): 31 to 52 s each on 16 vCPUs (AMD EPYC, Intel Xeon).", "searches for saddles and their ends with a learned potential, and not DFT (140 atoms): 21 s on one shared H100.", "rev-vdW-DF2 force constants of an adsorbate by finite differences in our DFT code, 5 runs (140 atoms): 628 to 1,712 s each on 16 vCPUs (AMD EPYC, Intel Xeon)."]}